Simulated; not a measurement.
{"series": "Core levels after adsorption of Zr(NMe2)4 on monoclinic ZrO₂(-111)", "what_changes": "how the surface is ended", "about": "These values are gathered from the members' own records, and the series may have further members that aren't given here. A pair of members is compared in the methods that have both. The methods disagree on it if two put it in opposite orders, each by more than any stated margin, and it's otherwise too close to tell if one is within that margin. Signs are counted likewise. A percentage is null where the mean size is within the margin. Agreement between methods doesn't show that they're right.", "quantities": [{"quantity": "Zr 3d5/2 binding energy from the clean face's vacuum level, in eV", "methods_and_checks": ["Plane-wave PAW DFT in VASP 6.6.1, as the difference of total energies with and without a core hole, corrected on a surface for the hole's periodic images. Each functional takes the same structure, which r²SCAN+rVV10 in our DFT code relaxed, mostly from a learned potential's proposal. Each element's binding energies are tied to one measured line, so the functionals' agreement on their size shows little, and it's their changes between members that test them. The runs have a frozen core, and on our test molecules r²SCAN's 2p shifts of Al, Si, P and S were on average 6 to 7% larger than all-electron PySCF's, by up to 0.6 eV, and some metals' were off by as large a share or more. A small shift whose initial- and final-state parts nearly cancel can be off by a larger one. A member with unlike atoms of an element gives the sort that its note names. Unless the quantity names an element, that atom can be of another element from one member to the next, as the one that binds comes first. Outside metals each face has its own zero, its vacuum level, so a change of binding energy between faces includes that of their potentials, and spectra wouldn't show it as it stands. Members can differ in their site and coverage, and their own records have the known errors."], "members": [{"member": "bare monoclinic ZrO₂(-111)", "note": "3d5/2 of Zr in Zr(NMe2)4, bonded to 4 N, and to 2 O of the surface; its sort is unchecked against measurements", "r²SCAN": 185.65, "HSE06": 185.63, "PBEsol": 185.35}, {"member": "hydroxylated monoclinic ZrO₂(-111), with 4.5 bridging OH per nm²", "note": "3d5/2 of Zr in Zr(NMe2)4, bonded to 4 N, and to 2 O of the surface; its sort is unchecked against measurements", "r²SCAN": 185.57, "HSE06": 185.57, "PBEsol": 185.25}], "agreement": {"margin": 0.1, "all methods": {"on_each_member's_sign": {"agree": 2, "disagree": 0}, "on_each_pair's_order": {"agree": 0, "disagree": 0, "too_close_to_tell": 1}}, "HSE06 against r²SCAN": {"on_each_member's_sign": {"agree": 2, "disagree": 0}, "on_each_pair's_order": {"agree": 0, "disagree": 0, "too_close_to_tell": 1}, "mean_difference": -0.01, "mean_absolute_difference_as_percent_of_the_mean_size": 0.0, "mean_absolute_difference_in_changes_between_members_as_percent_of_their_mean_size": null}, "PBEsol against r²SCAN": {"on_each_member's_sign": {"agree": 2, "disagree": 0}, "on_each_pair's_order": {"agree": 0, "disagree": 0, "too_close_to_tell": 1}, "mean_difference": -0.31, "mean_absolute_difference_as_percent_of_the_mean_size": 0.2, "mean_absolute_difference_in_changes_between_members_as_percent_of_their_mean_size": null}}}, {"quantity": "shift from free Zr(NMe2)4's Zr bonded to 4 N, in eV", "methods_and_checks": ["Plane-wave PAW DFT in VASP 6.6.1, as the difference of total energies with and without a core hole, corrected on a surface for the hole's periodic images. Each functional takes the same structure, which r²SCAN+rVV10 in our DFT code relaxed, mostly from a learned potential's proposal. Each element's binding energies are tied to one measured line, so the functionals' agreement on their size shows little, and it's their changes between members that test them. The runs have a frozen core, and on our test molecules r²SCAN's 2p shifts of Al, Si, P and S were on average 6 to 7% larger than all-electron PySCF's, by up to 0.6 eV, and some metals' were off by as large a share or more. A small shift whose initial- and final-state parts nearly cancel can be off by a larger one. A member with unlike atoms of an element gives the sort that its note names. Unless the quantity names an element, that atom can be of another element from one member to the next, as the one that binds comes first. Outside metals each face has its own zero, its vacuum level, so a change of binding energy between faces includes that of their potentials, and spectra wouldn't show it as it stands. Members can differ in their site and coverage, and their own records have the known errors."], "members": [{"member": "bare monoclinic ZrO₂(-111)", "note": "3d5/2 of Zr in Zr(NMe2)4, bonded to 4 N, and to 2 O of the surface; counted from free Zr(NMe2)4's Zr bonded to 4 N; its sort is unchecked against measurements", "r²SCAN": 0.43, "HSE06": 0.4, "PBEsol": 0.42}, {"member": "hydroxylated monoclinic ZrO₂(-111), with 4.5 bridging OH per nm²", "note": "3d5/2 of Zr in Zr(NMe2)4, bonded to 4 N, and to 2 O of the surface; counted from free Zr(NMe2)4's Zr bonded to 4 N; its sort is unchecked against measurements", "r²SCAN": 0.35, "HSE06": 0.35, "PBEsol": 0.32}], "agreement": {"margin": 0.1, "all methods": {"on_each_member's_sign": {"agree": 2, "disagree": 0}, "on_each_pair's_order": {"agree": 0, "disagree": 0, "too_close_to_tell": 1}}, "HSE06 against r²SCAN": {"on_each_member's_sign": {"agree": 2, "disagree": 0}, "on_each_pair's_order": {"agree": 0, "disagree": 0, "too_close_to_tell": 1}, "mean_difference": -0.015, "mean_absolute_difference_as_percent_of_the_mean_size": 3.8, "mean_absolute_difference_in_changes_between_members_as_percent_of_their_mean_size": null}, "PBEsol against r²SCAN": {"on_each_member's_sign": {"agree": 2, "disagree": 0}, "on_each_pair's_order": {"agree": 0, "disagree": 0, "too_close_to_tell": 1}, "mean_difference": -0.02, "mean_absolute_difference_as_percent_of_the_mean_size": 5.1, "mean_absolute_difference_in_changes_between_members_as_percent_of_their_mean_size": null}}}, {"quantity": "N 1s binding energy from the clean face's vacuum level, in eV", "methods_and_checks": ["Plane-wave PAW DFT in VASP 6.6.1, as the difference of total energies with and without a core hole, corrected on a surface for the hole's periodic images. Each functional takes the same structure, which r²SCAN+rVV10 in our DFT code relaxed, mostly from a learned potential's proposal. Each element's binding energies are tied to one measured line, so the functionals' agreement on their size shows little, and it's their changes between members that test them. The runs have a frozen core, and on our test molecules r²SCAN's 2p shifts of Al, Si, P and S were on average 6 to 7% larger than all-electron PySCF's, by up to 0.6 eV, and some metals' were off by as large a share or more. A small shift whose initial- and final-state parts nearly cancel can be off by a larger one. A member with unlike atoms of an element gives the sort that its note names. Unless the quantity names an element, that atom can be of another element from one member to the next, as the one that binds comes first. Outside metals each face has its own zero, its vacuum level, so a change of binding energy between faces includes that of their potentials, and spectra wouldn't show it as it stands. Members can differ in their site and coverage, and their own records have the known errors."], "members": [{"member": "bare monoclinic ZrO₂(-111)", "note": "1s of N in Zr(NMe2)4, bonded to 2 C and Zr, and to Zr of the surface; its sort is unchecked against measurements", "r²SCAN": 402.62, "HSE06": 402.71, "PBEsol": 402.8}, {"member": "hydroxylated monoclinic ZrO₂(-111), with 4.5 bridging OH per nm²", "note": "1s of N in Zr(NMe2)4, bonded to 2 C and Zr, and to Zr of the surface; its sort is unchecked against measurements", "r²SCAN": 402.39, "HSE06": 402.47, "PBEsol": 402.57}], "agreement": {"margin": 0.1, "all methods": {"on_each_member's_sign": {"agree": 2, "disagree": 0}, "on_each_pair's_order": {"agree": 1, "disagree": 0}}, "HSE06 against r²SCAN": {"on_each_member's_sign": {"agree": 2, "disagree": 0}, "on_each_pair's_order": {"agree": 1, "disagree": 0}, "mean_difference": 0.085, "mean_absolute_difference_as_percent_of_the_mean_size": 0.0, "mean_absolute_difference_in_changes_between_members_as_percent_of_their_mean_size": 4.3}, "PBEsol against r²SCAN": {"on_each_member's_sign": {"agree": 2, "disagree": 0}, "on_each_pair's_order": {"agree": 1, "disagree": 0}, "mean_difference": 0.18, "mean_absolute_difference_as_percent_of_the_mean_size": 0.0, "mean_absolute_difference_in_changes_between_members_as_percent_of_their_mean_size": 0.0}}}, {"quantity": "shift from free Zr(NMe2)4's N bonded to 2 C and Zr, in eV", "methods_and_checks": ["Plane-wave PAW DFT in VASP 6.6.1, as the difference of total energies with and without a core hole, corrected on a surface for the hole's periodic images. Each functional takes the same structure, which r²SCAN+rVV10 in our DFT code relaxed, mostly from a learned potential's proposal. Each element's binding energies are tied to one measured line, so the functionals' agreement on their size shows little, and it's their changes between members that test them. The runs have a frozen core, and on our test molecules r²SCAN's 2p shifts of Al, Si, P and S were on average 6 to 7% larger than all-electron PySCF's, by up to 0.6 eV, and some metals' were off by as large a share or more. A small shift whose initial- and final-state parts nearly cancel can be off by a larger one. A member with unlike atoms of an element gives the sort that its note names. Unless the quantity names an element, that atom can be of another element from one member to the next, as the one that binds comes first. Outside metals each face has its own zero, its vacuum level, so a change of binding energy between faces includes that of their potentials, and spectra wouldn't show it as it stands. Members can differ in their site and coverage, and their own records have the known errors."], "members": [{"member": "bare monoclinic ZrO₂(-111)", "note": "1s of N in Zr(NMe2)4, bonded to 2 C and Zr, and to Zr of the surface; counted from free Zr(NMe2)4's N bonded to 2 C and Zr; its sort is unchecked against measurements", "r²SCAN": -0.22, "HSE06": -0.17, "PBEsol": -0.21}, {"member": "hydroxylated monoclinic ZrO₂(-111), with 4.5 bridging OH per nm²", "note": "1s of N in Zr(NMe2)4, bonded to 2 C and Zr, and to Zr of the surface; counted from free Zr(NMe2)4's N bonded to 2 C and Zr; its sort is unchecked against measurements", "r²SCAN": -0.45, "HSE06": -0.4, "PBEsol": -0.44}], "agreement": {"margin": 0.1, "all methods": {"on_each_member's_sign": {"agree": 2, "disagree": 0}, "on_each_pair's_order": {"agree": 1, "disagree": 0}}, "HSE06 against r²SCAN": {"on_each_member's_sign": {"agree": 2, "disagree": 0}, "on_each_pair's_order": {"agree": 1, "disagree": 0}, "mean_difference": 0.05, "mean_absolute_difference_as_percent_of_the_mean_size": 14.9, "mean_absolute_difference_in_changes_between_members_as_percent_of_their_mean_size": 0.0}, "PBEsol against r²SCAN": {"on_each_member's_sign": {"agree": 2, "disagree": 0}, "on_each_pair's_order": {"agree": 1, "disagree": 0}, "mean_difference": 0.01, "mean_absolute_difference_as_percent_of_the_mean_size": 3.0, "mean_absolute_difference_in_changes_between_members_as_percent_of_their_mean_size": 0.0}}}, {"quantity": "C 1s binding energy from the clean face's vacuum level, in eV", "methods_and_checks": ["Plane-wave PAW DFT in VASP 6.6.1, as the difference of total energies with and without a core hole, corrected on a surface for the hole's periodic images. Each functional takes the same structure, which r²SCAN+rVV10 in our DFT code relaxed, mostly from a learned potential's proposal. Each element's binding energies are tied to one measured line, so the functionals' agreement on their size shows little, and it's their changes between members that test them. The runs have a frozen core, and on our test molecules r²SCAN's 2p shifts of Al, Si, P and S were on average 6 to 7% larger than all-electron PySCF's, by up to 0.6 eV, and some metals' were off by as large a share or more. A small shift whose initial- and final-state parts nearly cancel can be off by a larger one. A member with unlike atoms of an element gives the sort that its note names. Unless the quantity names an element, that atom can be of another element from one member to the next, as the one that binds comes first. Outside metals each face has its own zero, its vacuum level, so a change of binding energy between faces includes that of their potentials, and spectra wouldn't show it as it stands. Members can differ in their site and coverage, and their own records have the known errors."], "members": [{"member": "bare monoclinic ZrO₂(-111)", "note": "1s of C in Zr(NMe2)4, bonded to 3 H and N; the mean of 7 at 290.47 and 1 at 290.69 in r²SCAN; its sort is unchecked against measurements", "r²SCAN": 290.5, "HSE06": 290.5, "PBEsol": 290.5}, {"member": "hydroxylated monoclinic ZrO₂(-111), with 4.5 bridging OH per nm²", "note": "1s of C in Zr(NMe2)4, bonded to 3 H and N; the mean of 7 at 289.86 and 1 at 290.55 in r²SCAN; its sort is unchecked against measurements", "r²SCAN": 289.95, "HSE06": 289.97, "PBEsol": 289.92}], "agreement": {"margin": 0.1, "all methods": {"on_each_member's_sign": {"agree": 2, "disagree": 0}, "on_each_pair's_order": {"agree": 1, "disagree": 0}}, "HSE06 against r²SCAN": {"on_each_member's_sign": {"agree": 2, "disagree": 0}, "on_each_pair's_order": {"agree": 1, "disagree": 0}, "mean_difference": 0.01, "mean_absolute_difference_as_percent_of_the_mean_size": 0.0, "mean_absolute_difference_in_changes_between_members_as_percent_of_their_mean_size": 3.6}, "PBEsol against r²SCAN": {"on_each_member's_sign": {"agree": 2, "disagree": 0}, "on_each_pair's_order": {"agree": 1, "disagree": 0}, "mean_difference": -0.015, "mean_absolute_difference_as_percent_of_the_mean_size": 0.0, "mean_absolute_difference_in_changes_between_members_as_percent_of_their_mean_size": 5.5}}}, {"quantity": "shift from free Zr(NMe2)4's C bonded to 3 H and N, in eV", "methods_and_checks": ["Plane-wave PAW DFT in VASP 6.6.1, as the difference of total energies with and without a core hole, corrected on a surface for the hole's periodic images. Each functional takes the same structure, which r²SCAN+rVV10 in our DFT code relaxed, mostly from a learned potential's proposal. Each element's binding energies are tied to one measured line, so the functionals' agreement on their size shows little, and it's their changes between members that test them. The runs have a frozen core, and on our test molecules r²SCAN's 2p shifts of Al, Si, P and S were on average 6 to 7% larger than all-electron PySCF's, by up to 0.6 eV, and some metals' were off by as large a share or more. A small shift whose initial- and final-state parts nearly cancel can be off by a larger one. A member with unlike atoms of an element gives the sort that its note names. Unless the quantity names an element, that atom can be of another element from one member to the next, as the one that binds comes first. Outside metals each face has its own zero, its vacuum level, so a change of binding energy between faces includes that of their potentials, and spectra wouldn't show it as it stands. Members can differ in their site and coverage, and their own records have the known errors."], "members": [{"member": "bare monoclinic ZrO₂(-111)", "note": "1s of C in Zr(NMe2)4, bonded to 3 H and N; the mean of 7 at -0.42 and 1 at -0.20 in r²SCAN; counted from free Zr(NMe2)4's C bonded to 3 H and N (the mean of 8 such atoms, at 290.89 eV in r²SCAN, which lie from 290.81 to 290.98); its sort is unchecked against measurements", "r²SCAN": -0.39, "HSE06": -0.42, "PBEsol": -0.36}, {"member": "hydroxylated monoclinic ZrO₂(-111), with 4.5 bridging OH per nm²", "note": "1s of C in Zr(NMe2)4, bonded to 3 H and N; the mean of 7 at -1.03 and 1 at -0.34 in r²SCAN; counted from free Zr(NMe2)4's C bonded to 3 H and N (the mean of 8 such atoms, at 290.89 eV in r²SCAN, which lie from 290.81 to 290.98); its sort is unchecked against measurements", "r²SCAN": -0.95, "HSE06": -0.95, "PBEsol": -0.95}], "agreement": {"margin": 0.1, "all methods": {"on_each_member's_sign": {"agree": 2, "disagree": 0}, "on_each_pair's_order": {"agree": 1, "disagree": 0}}, "HSE06 against r²SCAN": {"on_each_member's_sign": {"agree": 2, "disagree": 0}, "on_each_pair's_order": {"agree": 1, "disagree": 0}, "mean_difference": -0.015, "mean_absolute_difference_as_percent_of_the_mean_size": 2.2, "mean_absolute_difference_in_changes_between_members_as_percent_of_their_mean_size": 5.4}, "PBEsol against r²SCAN": {"on_each_member's_sign": {"agree": 2, "disagree": 0}, "on_each_pair's_order": {"agree": 1, "disagree": 0}, "mean_difference": 0.015, "mean_absolute_difference_as_percent_of_the_mean_size": 2.2, "mean_absolute_difference_in_changes_between_members_as_percent_of_their_mean_size": 5.4}}}, {"quantity": "shift from the substrate's own line, of a surface atom that the species has changed, in eV", "methods_and_checks": ["Plane-wave PAW DFT in VASP 6.6.1, as the difference of total energies with and without a core hole, corrected on a surface for the hole's periodic images. Each functional takes the same structure, which r²SCAN+rVV10 in our DFT code relaxed, mostly from a learned potential's proposal. Each element's binding energies are tied to one measured line, so the functionals' agreement on their size shows little, and it's their changes between members that test them. The runs have a frozen core, and on our test molecules r²SCAN's 2p shifts of Al, Si, P and S were on average 6 to 7% larger than all-electron PySCF's, by up to 0.6 eV, and some metals' were off by as large a share or more. A small shift whose initial- and final-state parts nearly cancel can be off by a larger one. A member with unlike atoms of an element gives the sort that its note names. Unless the quantity names an element, that atom can be of another element from one member to the next, as the one that binds comes first. Outside metals each face has its own zero, its vacuum level, so a change of binding energy between faces includes that of their potentials, and spectra wouldn't show it as it stands. Members can differ in their site and coverage, and their own records have the known errors."], "members": [{"member": "bare monoclinic ZrO₂(-111)", "note": "3d5/2 of surface Zr bonded to 6 O, and to N of the species; its sort is unchecked against measurements", "r²SCAN": -0.27, "HSE06": -0.27, "PBEsol": -0.28}, {"member": "hydroxylated monoclinic ZrO₂(-111), with 4.5 bridging OH per nm²", "note": "3d5/2 of surface Zr bonded to 6 O, and to N of the species; the mean of 1 at -0.09 and 1 at 0.24 in r²SCAN; its sort is unchecked against measurements", "r²SCAN": 0.07, "HSE06": 0.1, "PBEsol": 0.06}], "agreement": {"margin": 0.1, "all methods": {"on_each_member's_sign": {"agree": 1, "disagree": 0, "too_close_to_tell": 1}, "on_each_pair's_order": {"agree": 1, "disagree": 0}}, "HSE06 against r²SCAN": {"on_each_member's_sign": {"agree": 1, "disagree": 0, "too_close_to_tell": 1}, "on_each_pair's_order": {"agree": 1, "disagree": 0}, "mean_difference": 0.015, "mean_absolute_difference_as_percent_of_the_mean_size": 8.8, "mean_absolute_difference_in_changes_between_members_as_percent_of_their_mean_size": 8.8}, "PBEsol against r²SCAN": {"on_each_member's_sign": {"agree": 1, "disagree": 0, "too_close_to_tell": 1}, "on_each_pair's_order": {"agree": 1, "disagree": 0}, "mean_difference": -0.01, "mean_absolute_difference_as_percent_of_the_mean_size": 5.9, "mean_absolute_difference_in_changes_between_members_as_percent_of_their_mean_size": 0.0}}}]}